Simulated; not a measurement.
{"series": "Hf0.5Zr0.5O2 with 2 Y on cation sites, 1 anion vacancy and n uncompensated anion vacancies, in a cell of 32 formula units, stress-free", "what_changes": "the number n", "about": "These values are gathered from the members' own records, and the series may have further members that aren't given here. A pair of members is compared in the methods that have both. The methods disagree on it if two put it in opposite orders, each by more than any stated margin, and it's otherwise too close to tell if one is within that margin. Signs are counted likewise. A percentage is null where the mean size is within the margin. Agreement between methods doesn't show that they're right.", "quantities": [{"quantity": "the monoclinic (P2₁/c) phase's energy over the polar phase's, in meV per formula unit"}, {"quantity": "the tetragonal (P4₂/nmc) phase's energy over the polar phase's, in meV per formula unit"}, {"quantity": "the polar phase's gap, in eV", "methods_and_checks": ["DFT, from structures that the learned potential PET-MAD proposed. Each semilocal functional has its own relaxations, and any other method is a single point on those of r²SCAN+rVV10. The gap counts a defect's level. The nearest checks against measurements follow. The HSE06 gap, against a film of Hf0.5Zr0.5O2: 6% too high on 1 value (mark 10%). This met our marks."], "agreement": {"margin": 0.03, "all methods": {"on_each_pair's_order": {"agree": 2, "disagree": 0, "too_close_to_tell": 1}}, "r²SCAN against r²SCAN+rVV10": {"on_each_pair's_order": {"agree": 2, "disagree": 0, "too_close_to_tell": 1}, "mean_difference": 0.06, "mean_absolute_difference_as_percent_of_the_mean_size": 2.7}, "PBEsol against r²SCAN+rVV10": {"on_each_pair's_order": {"agree": 2, "disagree": 0, "too_close_to_tell": 1}, "mean_difference": -0.32, "mean_absolute_difference_as_percent_of_the_mean_size": 14.7}, "LDA against r²SCAN+rVV10": {"on_each_pair's_order": {"agree": 2, "disagree": 0, "too_close_to_tell": 1}, "mean_difference": -0.377, "mean_absolute_difference_as_percent_of_the_mean_size": 17.3}, "HSE06 against r²SCAN+rVV10": {"on_each_pair's_order": {"agree": 2, "disagree": 0, "too_close_to_tell": 1}, "mean_difference": 0.73, "mean_absolute_difference_as_percent_of_the_mean_size": 33.4}}}, {"quantity": "the barrier to uniform reversal by the tetragonal structure, in meV per formula unit"}, {"quantity": "the barrier to uniform reversal across the cation planes, in meV per formula unit"}, {"quantity": "the barrier on the lowest free path found, in meV per formula unit"}, {"quantity": "the polarisation that reverses by the tetragonal structure, in μC/cm²", "methods_and_checks": ["DFT, from structures that the learned potential PET-MAD proposed. Each semilocal functional has its own relaxations, and any other method is a single point on those of r²SCAN+rVV10. The nearest checks against measurements follow, for r²SCAN+rVV10. The polarisation by the tetragonal route, against spontaneous ones inferred from Y-doped HfO2 films: 12% off on 3 values (mark 20%). This met our marks. That polarisation, against √3 times the remanent one of (111) HfO2 films with Ce, Y or Zr: 2.1 times as large on 5 values (mark 20%); the changes are 46% off; 2 of 2 go the right way. This missed our marks. A remanent value counts only the part of a film that is polar and switches."], "agreement": {"margin": 0.3, "all methods": {"on_each_pair's_order": {"agree": 2, "disagree": 0, "too_close_to_tell": 1}}, "r²SCAN against r²SCAN+rVV10": {"on_each_pair's_order": {"agree": 2, "disagree": 0, "too_close_to_tell": 1}, "mean_difference": -1.73, "mean_absolute_difference_as_percent_of_the_mean_size": 3.6}, "PBEsol against r²SCAN+rVV10": {"on_each_pair's_order": {"agree": 2, "disagree": 0, "too_close_to_tell": 1}, "mean_difference": 0.8, "mean_absolute_difference_as_percent_of_the_mean_size": 1.7}, "LDA against r²SCAN+rVV10": {"on_each_pair's_order": {"agree": 2, "disagree": 0, "too_close_to_tell": 1}, "mean_difference": 2.67, "mean_absolute_difference_as_percent_of_the_mean_size": 5.5}}}, {"quantity": "the polarisation that reverses across the cation planes, in μC/cm²", "methods_and_checks": ["DFT, from structures that the learned potential PET-MAD proposed. Each semilocal functional has its own relaxations, and any other method is a single point on those of r²SCAN+rVV10. The nearest checks against measurements follow, for r²SCAN+rVV10. The polarisation by the tetragonal route, against spontaneous ones inferred from Y-doped HfO2 films: 12% off on 3 values (mark 20%). This met our marks. That polarisation, against √3 times the remanent one of (111) HfO2 films with Ce, Y or Zr: 2.1 times as large on 5 values (mark 20%); the changes are 46% off; 2 of 2 go the right way. This missed our marks. A remanent value counts only the part of a film that is polar and switches."], "agreement": {"margin": 0.3, "all methods": {"on_each_pair's_order": {"agree": 0, "disagree": 0, "too_close_to_tell": 3}}, "r²SCAN against r²SCAN+rVV10": {"on_each_pair's_order": {"agree": 0, "disagree": 0, "too_close_to_tell": 3}, "mean_difference": 1.3, "mean_absolute_difference_as_percent_of_the_mean_size": 2.0}, "PBEsol against r²SCAN+rVV10": {"on_each_pair's_order": {"agree": 0, "disagree": 0, "too_close_to_tell": 3}, "mean_difference": -0.2, "mean_absolute_difference_as_percent_of_the_mean_size": 0.3}, "LDA against r²SCAN+rVV10": {"on_each_pair's_order": {"agree": 0, "disagree": 0, "too_close_to_tell": 3}, "mean_difference": -0.333, "mean_absolute_difference_as_percent_of_the_mean_size": 0.5}}}]}